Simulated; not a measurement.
{"formula": "Ba2SbS3", "space_group": "Immm", "property": "optical response and colour of a metal", "method": {"name": "r²SCAN+rVV10", "program": "dft", "known_error": "In our tests on 21 metals, its reflectance near 633 nm missed the measured one by 4 percentage points in the median, but by 19 to 28 in copper, TiN and AuAl₂, and in an earlier test by 38 in VN."}, "notes": ["The spectrum is that of independent particles, without local fields or spin–orbit coupling. The free electrons' damping isn't calculated, but taken as 0.1 eV. The transitions between bands are smeared by 0.1 eV, and their lifetimes, which would smooth peaks and dips, are left out.", "A reflectance is a flat surface's at normal incidence, and the colour is that of its mirror reflection in daylight. They and ε are means over polarisations. The film is free-standing and has that mean ε, and the sunlight is AM1.5G. The sphere is far smaller than the wavelength, and a value for a range is a mean over photon energy. The dip is the lowest clear local minimum from 390 to 750 nm, and its place is only rough.", "The lowest plasmon is taken as the first energy at which ε₁ rises through zero with an ε₂ under 2, or under 5 if that zero is sharp. The strongest peak of energy loss can lie far higher."], "structure": {"cell": {"a": 4.105, "b": 5.151, "c": 16.569}, "sites": [["Ba", "4i", 0, 0, 0.3521], ["Sb", "2a", 0, 0, 0], ["S", "2d", 0.5, 0, 0.5], ["S", "4i", 0, 0, 0.1644]], "relaxed_in": "r²SCAN+rVV10", "starting_structure": "a calculated one from the Alexandria database"}, "values": {"unscreened_plasma_energy_of_free_electrons_eV": 2.8, "least_unscreened_plasma_energy_over_polarisations_eV": 0.23, "polarisation_of_plasmon_and_onset": "along b", "lowest_plasmon_eV": 0.82, "interband_onset_eV": null, "width_of_clear_window_above_plasmon_eV": 0.0, "reflectance_percent": {"450 nm": 18, "550 nm": 24, "633 nm": 28, "650 nm": 28}, "permittivity_at_633_nm": {"ε1": 2.8, "ε2": 2.9}, "dip_in_reflectance": {"wavelength_nm": 470, "reflectance_percent": 17}, "interband_ε2": {"0.5 eV": 5.4, "0.75 eV": 1.4, "1 eV": 1.1, "1.25 eV": 11, "1.5 eV": 6.5, "2 eV": 2.7, "3 eV": 2.5, "5 eV": 6.9}, "colour_CIELAB": {"L*": 56, "a*": 3, "b*": 10, "C*": 10}, "sunlight_absorbed_by_an_opaque_piece_percent": 63, "daylight_through_a_10_nm_film_percent": 76, "width_of_hyperbolic_range_eV": 1.22, "absorption_of_a_small_sphere_in_water_um2_per_um3": {"400 to 700 nm": 10, "700 to 1350 nm": 13}, "mean_interband_ε2_from_800_to_2500_nm": 4.7}, "ground_state": {"method": "r²SCAN+rVV10", "program": "dft", "energy_above_hull_meV_per_atom": 94, "magnetic_order": "none"}, "notes_on_the_results": {"notes": ["The free electrons' plasma energy is 2.80 eV (3.4 along a, 3.5 along b and 0.2 along c). The plasmon is given for light polarised along b, where the crystal conducts best. With the transitions between bands, the lowest plasmon lies at 0.82 eV, where that polarisation's ε₁ rises through zero and ε₂, with the free electrons' part, is 4.2. With such a loss a zero counts only if its width is under a fifth of its energy, and this one's width is 0.13 eV, which depends on the assumed damping. By axis, the lowest plasmons are: 1.61 eV along a, 0.82 eV along b and none under 8 eV along c.", "Up to 8 eV, the mean ε₂ of the transitions between bands has 5 peaks, of which the lowest in energy and the most prominent are 5.9 at 0.5 eV, 11 at 1.3 eV, 9.1 at 3.6 eV and 7.6 at 4.7 eV. For light polarised along b, the ε₂ of the transitions between bands is already over 1 at 0.3 eV, the lowest energy that is looked at, so no onset is given. It is over 1 at the plasmon, so no clear window, in which it would stay under 1, opens there.", "At 633 nm, by axis, ε is 1.7 + 0.48i along a, −4.1 + 6.9i along b and 11 + 1.5i along c. Depending on the polarisation, it reflects 2% along a, 53% along b and 29% along c, a contrast of 50 points by the unrounded values.", "Between 0.5 and 5 eV, a small sphere of it in water absorbs with its most prominent peak at 1.25 eV, where its cross-section for each volume is 49 μm² per μm³ and ε is −3.4 + 0.90i for the polarisation that absorbs most. The sphere's plasmon needs ε₁ near −3.5 and a small ε₂.", "From 0.3 eV, the lowest energy that is looked at, to 1.52 eV the crystal is hyperbolic: ε₁ is negative for one polarisation and positive for another, and in both larger in size than ε₂. The loss matters least at 0.92 eV, where ε is −10 + 2.3i along a, 6.4 + 3.3i along b and 9.1 + 0.01i along c. Its upper end is set by the negative ε₁, and just beyond it ε is −0.56 + 0.60i along a."]}, "run_times": {"this_property": ["r²SCAN+rVV10 single point with independent-particle optics (6 atoms, 392 k-points, 196-point k-mesh for the optics, 85 bands, k·p interpolation between the k-points): 57 s on 4 vCPUs (AMD EPYC)."]}}